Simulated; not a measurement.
{"formula": "C28H24N8O10Zn", "space_group": "P-1", "property": "spin–orbit splittings at the band edges", "method": {"name": "r²SCAN with spin–orbit coupling", "program": "dft", "known_error": "In our tests on 11 semiconductors with no atom heavier than tellurium, r²SCAN's split-off energies were typically 5% under the measured ones (in Carrier and Wei, arXiv:cond-mat/0403409), while its gaps are usually too narrow, and its spin splittings have had only one test against measurement (Sakano et al., arXiv:1205.3005)."}, "notes": ["The bands, and so the gap, were made self-consistent with spin–orbit coupling, with no atom moved.", "The crystal has an inversion, which with time reversal keeps every level twofold, so no band's spins are split.", "Coordinates of k are in the reciprocal axes of the conventional cell.", "The remaining notes are on the crystal's structure and ground state.", "In a crystal of molecules, the gap in r²SCAN+rVV10 was typically 35 to 45% narrower than by G₀W₀ in our tests."], "values": {"r²SCAN_gap_without_the_coupling_eV": 2.26, "r²SCAN_gap_with_the_coupling_eV": 2.26, "valence_top_at": "zone-boundary point k = (0.5, 0, 0.5)", "conduction_bottom_at": "zone-boundary point k = (0.5, 0, 0)", "valence_spin_splitting_meV": 0, "valence_spin_splitting_coefficient_α_eV_Å": 0, "conduction_spin_splitting_meV": 0, "conduction_spin_splitting_coefficient_α_eV_Å": 0}, "structure": {"cell": {"a": 8.053, "b": 9.716, "c": 10.215, "alpha": 63.43, "beta": 65.44, "gamma": 83.8}, "sites": [["Zn", "1a", 0, 0, 0], ["C", "2i", 0.0244, 0.3099, 0.4852], ["C", "2i", 0.0381, 0.5476, 0.5225], ["C", "2i", 0.056, 0.7771, 0.5528], ["C", "2i", 0.1004, 0.6468, 0.0173], ["C", "2i", 0.1755, 0.4972, 0.5777], ["C", "2i", 0.1999, 0.7296, 0.6015], ["C", "2i", 0.222, 0.5501, 0.0663], ["C", "2i", 0.2245, 0.7557, 0.102], ["C", "2i", 0.2319, 0.0855, 0.1595], ["C", "2i", 0.2568, 0.5813, 0.6198], ["C", "2i", 0.2601, 0.8728, 0.1386], ["C", "2i", 0.2749, 0.8497, 0.6236], ["C", "2i", 0.3677, 0.0153, 0.2074], ["C", "2i", 0.3927, 0.4953, 0.6877], ["O", "2i", 0.1995, 0.9694, 0.6092], ["O", "2i", 0.2424, 0.0883, 0.7831], ["O", "2i", 0.3945, 0.3538, 0.7256], ["O", "2i", 0.4202, 0.8285, 0.6539], ["O", "2i", 0.4996, 0.5655, 0.7063], ["N", "2i", 0.1027, 0.7747, 0.04], ["N", "2i", 0.1659, -0.0038, 0.1165], ["N", "2i", 0.3003, 0.6211, 0.1194], ["N", "2i", 0.3839, 0.8808, 0.1924], ["H", "2i", 0.0141, 0.6327, 0.9661], ["H", "2i", 0.0081, 0.888, 0.5423], ["H", "2i", 0.1344, 0.2633, 0.5219], ["H", "2i", 0.1756, 0.1917, 0.1574], ["H", "2i", 0.2245, 0.3865, 0.5894], ["H", "2i", 0.2417, 0.0627, 0.7001], ["H", "2i", 0.2615, 0.4406, 0.0666], ["H", "2i", 0.2824, 0.1967, 0.7402], ["H", "2i", 0.384, 0.569, 0.1785], ["H", "2i", 0.4521, 0.0481, 0.2496], ["H", "2i", 0.4699, 0.7971, 0.2206], ["H", "2i", 0.461, 0.7179, 0.6732]], "relaxed_in": "r²SCAN+rVV10", "starting_structure": "a measured one from the Crystallography Open Database"}, "ground_state": {"method": "r²SCAN+rVV10", "program": "dft", "energy_above_hull_meV_per_atom": 178, "magnetic_order": "none"}, "notes_on_the_results": {"notes": ["Without the coupling, neither edge is a threefold level that lies clear of the other bands, so no split-off energy is given.", "The remaining notes are on the crystal's structure and ground state.", "Its volume ends 8% smaller than in the measured structure from which it began. The calculation leaves out thermal and zero-point expansion."]}, "run_times": {"this_property": ["r²SCAN single point, 2 runs (71 atoms): 13 s (18 k-points) and 17 s (80 k-points) on 16 vCPUs.", "r²SCAN single point with band energies, 3 runs (71 atoms, 18 k-points): from 17 s (bands at 70 k-points) to 36 s (bands at 51 k-points) on 16 vCPUs, summing to 85 s.", "r²SCAN+SOC single point with band energies (71 atoms, 18 k-points, with a search for the band edges over many further k-points): 31 s on 16 vCPUs (AMD EPYC).", "Together these used 39 vCPU-minutes."]}}